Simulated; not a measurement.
{"series": "Exchange of OMe in M(OMe)4 with HF, in the gas", "what_changes": "the central atom, M", "about": "These values are gathered from the members' own records, and the series may have further members that aren't given here. A pair of members is compared in the methods that have both. The methods disagree on it if two put it in opposite orders, each by more than any stated margin, and it's otherwise too close to tell if one is within that margin. Signs are counted likewise. A percentage is null where the mean size is within the margin. Agreement between methods doesn't show that they're right.", "quantities": [{"quantity": "the reaction's enthalpy at 298 K, in kJ/mol", "methods_and_checks": ["Single points, in Gaussian bases, on PBE0-D3(BJ) structures, with shared vibrational and spin–orbit terms. CCSD(T) is in a triple-zeta basis, with MP2's correction to quadruple zeta. A member may never have been made. The check that follows covers only the members that are marked as within it. On 30 measured exchange enthalpies (nearly all the mean, per ligand, of replacing all of a centre's halides, methyls or hydrides with HF or water), ωB97M-V is off by a mean of 5 kJ/mol (11%), and passes the marks that were set beforehand."], "members": [{"member": "Ti(OMe)4", "ωB97M-V": -49.2, "PBE0-D3(BJ)": -46.1, "r²SCAN-D4": -49.4, "ωB97M(2)": -46.3, "CCSD(T)": -39.6}, {"member": "Zr(OMe)4", "ωB97M-V": -49.7, "PBE0-D3(BJ)": -47.5, "r²SCAN-D4": -51.6, "ωB97M(2)": -47.5, "CCSD(T)": -42.1}, {"member": "Hf(OMe)4", "ωB97M-V": -48.5, "PBE0-D3(BJ)": -47.0, "r²SCAN-D4": -50.8, "ωB97M(2)": -45.5, "CCSD(T)": -44.3}, {"member": "Si(OMe)4", "ωB97M-V": -35.7, "PBE0-D3(BJ)": -35.0, "r²SCAN-D4": -38.9, "ωB97M(2)": -34.9, "CCSD(T)": -34.6}, {"member": "Ge(OMe)4", "ωB97M-V": -25.9, "PBE0-D3(BJ)": -25.4, "r²SCAN-D4": -28.8, "ωB97M(2)": -24.1, "CCSD(T)": -19.2}, {"member": "Sn(OMe)4", "ωB97M-V": -33.8, "PBE0-D3(BJ)": -32.6, "r²SCAN-D4": -36.5, "ωB97M(2)": -31.3, "CCSD(T)": -25.8}], "agreement": {"margin": 4.0, "all methods": {"on_each_member's_sign": {"agree": 6, "disagree": 0}, "on_each_pair's_order": {"agree": 11, "disagree": 0, "too_close_to_tell": 4}}, "PBE0-D3(BJ) against ωB97M-V": {"on_each_member's_sign": {"agree": 6, "disagree": 0}, "on_each_pair's_order": {"agree": 11, "disagree": 0, "too_close_to_tell": 4}, "mean_difference": 1.53, "mean_absolute_difference_as_percent_of_the_mean_size": 3.8, "mean_absolute_difference_in_changes_between_members_as_percent_of_their_mean_size": 10.0}, "r²SCAN-D4 against ωB97M-V": {"on_each_member's_sign": {"agree": 6, "disagree": 0}, "on_each_pair's_order": {"agree": 11, "disagree": 0, "too_close_to_tell": 4}, "mean_difference": -2.2, "mean_absolute_difference_as_percent_of_the_mean_size": 5.4, "mean_absolute_difference_in_changes_between_members_as_percent_of_their_mean_size": 10.3}, "ωB97M(2) against ωB97M-V": {"on_each_member's_sign": {"agree": 6, "disagree": 0}, "on_each_pair's_order": {"agree": 11, "disagree": 0, "too_close_to_tell": 4}, "mean_difference": 2.2, "mean_absolute_difference_as_percent_of_the_mean_size": 5.4, "mean_absolute_difference_in_changes_between_members_as_percent_of_their_mean_size": 8.2}, "CCSD(T) against ωB97M-V": {"on_each_member's_sign": {"agree": 6, "disagree": 0}, "on_each_pair's_order": {"agree": 11, "disagree": 0, "too_close_to_tell": 4}, "mean_difference": 6.2, "mean_absolute_difference_as_percent_of_the_mean_size": 15.3, "mean_absolute_difference_in_changes_between_members_as_percent_of_their_mean_size": 30.8}}}, {"quantity": "the saddle point's enthalpy over the separate reactants at 298 K, in kJ/mol", "methods_and_checks": ["Single points, in Gaussian bases, on PBE0-D3(BJ) structures, with shared vibrational and spin–orbit terms. CCSD(T) is in a triple-zeta basis, with MP2's correction to quadruple zeta. A member may never have been made. The check that follows covers only the members that are marked as within it. A check on 9 measured activation energies (of β-hydride elimination from alkyls of B, Al and Ga, and of the decay of SiH4, Si2H6 and GeH4) missed its marks, as only 5 gave a saddle in PBE0. With ωB97M-V added for such saddles, 9 of the same cases give one, and ωB97M-V is off by a mean of 10 kJ/mol (6.3%), and most on Si2H6, whose saddle lies under its products. Its changes between like molecules are 83% off, and too few are clear for a verdict. Any complex of the two reactants isn't calculated here. Where a Lewis acid meets a base such as NH3 or H2O, the barrier from their complex can be higher by 100 kJ/mol or more."], "members": [{"member": "Ti(OMe)4", "note": "The saddle lies below the separate reactants, which first bind to each other.", "ωB97M-V": -29.4, "PBE0-D3(BJ)": -29.4, "r²SCAN-D4": -42.0, "ωB97M(2)": -28.8, "CCSD(T)": -27.6}, {"member": "Zr(OMe)4", "note": "The saddle lies below the separate reactants, which first bind to each other.", "ωB97M-V": -43.3, "PBE0-D3(BJ)": -43.6, "r²SCAN-D4": -53.6, "ωB97M(2)": -40.4, "CCSD(T)": -39.7}, {"member": "Hf(OMe)4", "note": "The saddle lies below the separate reactants, which first bind to each other.", "ωB97M-V": -42.8, "PBE0-D3(BJ)": -42.7, "r²SCAN-D4": -52.0, "ωB97M(2)": -40.4, "CCSD(T)": -38.8}, {"member": "Si(OMe)4", "ωB97M-V": 50.4, "PBE0-D3(BJ)": 51.3, "r²SCAN-D4": 41.5, "ωB97M(2)": 55.7, "CCSD(T)": 60.3}, {"member": "Ge(OMe)4", "ωB97M-V": 18.7, "PBE0-D3(BJ)": 18.7, "r²SCAN-D4": 5.5, "ωB97M(2)": 23.6, "CCSD(T)": 30.0}, {"member": "Sn(OMe)4", "note": "The saddle lies below the separate reactants, which first bind to each other. In enthalpy the saddle lies below the separate products, so parting those takes more than this barrier.", "ωB97M-V": -38.5, "PBE0-D3(BJ)": -39.3, "r²SCAN-D4": -52.1, "ωB97M(2)": -34.1, "CCSD(T)": -30.5}], "agreement": {"margin": 4.0, "all methods": {"on_each_member's_sign": {"agree": 6, "disagree": 0}, "on_each_pair's_order": {"agree": 11, "disagree": 0, "too_close_to_tell": 4}}, "PBE0-D3(BJ) against ωB97M-V": {"on_each_member's_sign": {"agree": 6, "disagree": 0}, "on_each_pair's_order": {"agree": 13, "disagree": 0, "too_close_to_tell": 2}, "mean_difference": -0.0167, "mean_absolute_difference_as_percent_of_the_mean_size": 0.9, "mean_absolute_difference_in_changes_between_members_as_percent_of_their_mean_size": 1.5}, "r²SCAN-D4 against ωB97M-V": {"on_each_member's_sign": {"agree": 6, "disagree": 0}, "on_each_pair's_order": {"agree": 12, "disagree": 0, "too_close_to_tell": 3}, "mean_difference": -11.3, "mean_absolute_difference_as_percent_of_the_mean_size": 30.4, "mean_absolute_difference_in_changes_between_members_as_percent_of_their_mean_size": 5.7}, "ωB97M(2) against ωB97M-V": {"on_each_member's_sign": {"agree": 6, "disagree": 0}, "on_each_pair's_order": {"agree": 14, "disagree": 0, "too_close_to_tell": 1}, "mean_difference": 3.42, "mean_absolute_difference_as_percent_of_the_mean_size": 9.2, "mean_absolute_difference_in_changes_between_members_as_percent_of_their_mean_size": 4.9}, "CCSD(T) against ωB97M-V": {"on_each_member's_sign": {"agree": 6, "disagree": 0}, "on_each_pair's_order": {"agree": 13, "disagree": 0, "too_close_to_tell": 2}, "mean_difference": 6.43, "mean_absolute_difference_as_percent_of_the_mean_size": 17.3, "mean_absolute_difference_in_changes_between_members_as_percent_of_their_mean_size": 10.6}}}]}